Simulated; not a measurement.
{"formula": "SrScGa2", "space_group": "P4/mmm", "property": "Bader charges", "method": {"name": "r²SCAN, with Bader's analysis of the density", "program": "our DFT code", "known_error": "In our tests on over 100 crystals, our DFT code's and VASP's mean charges of an element differed by 0.01 e in the median, and by about 0.3 e at most, in perchlorates, where our DFT code's match a calculation with all the electrons."}, "notes": ["A Bader charge is not an oxidation state: in a salt it's usually smaller, and in an alloy it also counts how the atoms share the space.", "Our own script averages the atoms' charges, and gives any maximum of the density on a bond between two like atoms of a non-metal or metalloid to those atoms.", "Electrons between the atoms, as in an electride, count as an atom's unless the density has a maximum there."], "structure": {"cell": {"a": 3.615, "c": 7.133}, "sites": [["Sr", "1a", 0, 0, 0], ["Sc", "1b", 0, 0, 0.5], ["Ga", "2h", 0.5, 0.5, 0.3052]], "relaxed_in": "r²SCAN", "starting_structure": "a calculated one from the Alexandria database"}, "values": {"mean_charges_e": {"Sr": 1.25, "Sc": 1.42, "Ga": -1.34}, "mean_basin_volumes_Å3": {"Sr": 20.3, "Sc": 12.8, "Ga": 30.1}}, "ground_state": {"method": "r²SCAN", "program": "our DFT code", "energy_above_hull_meV_per_atom": 76, "magnetic_order": "none"}, "run_times": {"this_property": ["Our DFT code, r²SCAN single point with Bader charges (4 atoms, 2,250 k-points): 20 s on 4 vCPUs (AMD EPYC)."]}}